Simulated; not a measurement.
{"step": "SiH2N(C(CH3)(NCH3))(CH3)* → SiHN(C(CH3)(NCH3))(CH3)* + H*", "face": "ScSi(010)", "about": "Part of a network of reactions for the thermal atomic layer deposition of ScSi on itself. The slab was cut from the crystal at rev-vdW-DF2's lattice (a = 3.975, b = 9.870, c = 3.658 Å), and is 7.6 Å thick, with its lowest 50% of atoms held and Sc and Si outermost. In rev-vdW-DF2 it had the lowest surface energy of 26 endings of 9 low-index faces that aren't polar, each in its smallest cell, at chemical potentials midway between those of the film's equilibria with its two neighbouring solids. In rev-vdW-DF2's tests of this slab with Cl, CO and an adatom, a finer k-mesh than the energies' moved an energy of adsorption by up to 0.01 eV (0.6%), a wider cell (where the site was the same) by 0.007 eV (0.3%), and more held layers by 0.02 eV (1.1%), where the percentages are of those energies' mean size. Its low work function can bring the program's warning of density in the vacuum, but 7.5 Å more vacuum moved the energies of HN(CH₃)₂, CH₃ and Br by at most 0.001 eV (0.1% of their binding).", "method": "Plane-wave PAW DFT in our DFT code. rev-vdW-DF2 made the structures and vibrations, from starts that learned potentials proposed, and r²SCAN+rVV10, optB88-vdW and RPBE are single points on those structures. optB88-vdW is close kin to rev-vdW-DF2, so their agreement shows little, and RPBE has no dispersion, so it binds large fragments too weakly. A star marks what is adsorbed. Each fragment is alone in its cell on a clean face, where a film that grows is crowded and rough. Energies are electronic, with no zero-point energy unless they say so. The slab is Sc32Si32, with its lowest 32 atoms held, in a cell of 1.16 nm² by 25 Å, with a dipole correction. Its k-mesh is 2×2 shifted for structures and 3×3 for energies, which are extrapolated from a Gaussian smearing of 0.2 eV. Each energy had a search for lower electronic states. rev-vdW-DF2's also tested for a magnet, and the other methods have spin only where it found one. Wavenumbers are with the slab held still, so by the reduced mass the stretch of a bond to one of its atoms is too low, by up to about half where that atom is much the lighter. Reactants and products are each at their lowest found, and apart, from runs that aren't among those timed here. Atoms count as bonded within 1.22 times the sum of their covalent radii plus 0.1 Å, and hollows of different stacking aren't told apart.", "search": "The learned potential PET-MAD began 18 scans and 40 guesses with the bonds half made, and refined the lowest, which it also tried at 24 other places. Another learned potential climbed from 32 copies of the lowest tops. A second search began from a low pose of SiH2N(C(CH3)(NCH3))(CH3)* that DFT had relaxed, and DFT also tried pulling that apart. DFT tried 3 of the lowest paths, and a lower one may exist. Moves between sites and conformers are taken to be faster than the step. One calculator jumped between all these structures, which is the likely cause of any warning on its trajectory's energy.", "known_errors": ["Against 15 barriers of small molecules on Ru, Rh, Ir and NiAl, derived from measurements (three are those of functionals that match molecular beams, one of them RPBE), the mean absolute error was 0.41 eV (46% of the mean size) in rev-vdW-DF2, 0.50 (55%) in r²SCAN+rVV10, 0.35 (39%) in optB88-vdW and 0.16 (18%) in RPBE. On average rev-vdW-DF2 put the 7 from the gas 0.56 eV (77%) too low, the 5 splittings on the surface 0.29 eV (31%) too low and the 3 recombinations 0.28 eV (22%) too high. In rev-vdW-DF2, 29 differences between them of over 0.2 eV (0.87 on average) were 58% off, and 86% had the right sign. So rev-vdW-DF2 missed our pass mark (0.2 eV and 25%, with differences under 50% off and 85% right in sign). RPBE met it. Trends between faces are barely tested. No measured case had a halogen, a precursor or a large ligand, or was on Mo or a silicide.", "A random 162 steps were searched again on PET-MAD alone, about three times as hard and from another seed. In rev-vdW-DF2 its top was over 0.1 eV lower (about 14% of a typical barrier) in 24, and that much higher in 11. Only 10 of the lower ones were converged saddles that lead to the products, and those were at most 0.5 eV lower.", "As a test of the program alone, VASP made r²SCAN+rVV10 single points on the same structures for 1099 steps of smaller fragments without spin. Its barriers differed from our DFT code's by a mean 0.004 eV (0.6% of their mean size), and by at most 0.03."], "outcome": "On the lowest proposed path DFT found no saddle, and its start relaxed straight to the products. The top is no stationary point: DFT relaxed it with its reacting coordinates held where PET-MAD's path was highest, and with springs on any other bond within the adsorbate that was about to part.", "top_above_the_reactants_eV": {"r²SCAN+rVV10": 0.5, "optB88-vdW": 0.5, "RPBE": 0.55}, "reaction_energy_eV": {"rev-vdW-DF2": -0.26, "r²SCAN+rVV10": -0.26, "optB88-vdW": -0.23, "RPBE": -0.22, "range": "0.04 eV, 16% of their mean size (0.03 eV without RPBE)", "signs": "agree"}, "rates": {"about": "By transition-state theory, at kT/h over the highest in free energy of the top and the two sides, with no tunnelling, diffusion or count of equivalent paths. Where two fragments meet, a constant is per site, and is to be multiplied by both coverages. The adsorbate's atoms vibrate harmonically on a rigid slab, with imaginary modes and those under 50 cm⁻¹ raised to that, which understates the entropy of what is loosely bound.", "°C": [200, 300, 400], "forward": {"rev-vdW-DF2_zero_point_change_to_the_top_eV": -0.04, "rev-vdW-DF2_prefactor_over_the_top_at_300_°C_per_s": "2.1e+12", "log10_rate_constant_per_s": {"rev-vdW-DF2": [8.1, 8.8, 9.4], "r²SCAN+rVV10": [7.4, 8.3, 8.9], "optB88-vdW": [7.4, 8.3, 8.9], "RPBE": [6.8, 7.8, 8.5], "range": [1.3, 1.0, 0.9], "range_without_RPBE": [0.7, 0.5, 0.5]}}, "backward": {"rev-vdW-DF2_zero_point_change_to_the_top_eV": -0.01, "rev-vdW-DF2_prefactor_over_the_top_at_300_°C_per_s": "3.6e+12", "log10_rate_constant_per_s": {"rev-vdW-DF2": [5.2, 6.5, 7.4], "r²SCAN+rVV10": [4.5, 5.9, 6.9], "optB88-vdW": [4.8, 6.2, 7.2], "RPBE": [4.3, 5.8, 6.8], "range": [0.9, 0.7, 0.6], "range_without_RPBE": [0.7, 0.6, 0.5]}}}, "in_rev-vdW-DF2": {"apart": {"SiH2N(C(CH3)(NCH3))(CH3)*": "N to 1 Sc (×2); Si to 2 Sc and 1 Si; H to 1 Sc", "SiHN(C(CH3)(NCH3))(CH3)*": "N to 1 Sc (×2); Si to 4 Sc and 1 Si; H to 1 Sc", "H*": "H to 2 Sc"}, "along_the_path": {"top": {"eV_against_the_top_on_the_structures_mesh": 0.0, "parting_Si16–H17_Å": 2.08, "bonded": "N to 1 Sc (×2); Si to 3 Sc and 1 Si; H to 2 Sc; H to 1 Sc"}, "after": {"eV_against_the_top_on_the_structures_mesh": -0.06, "parting_Si16–H17_Å": 2.56, "bonded": "N to 1 Sc (×2); Si to 3 Sc and 1 Si; H to 2 Sc; H to 1 Sc"}}, "at_the_top": {"bonds_to_the_slab_Å": {"N5–Sc(s)": [2.29], "N11–Sc(s)": [2.55], "Si16–Si(s)": [2.45], "Si16–Sc(s)": [2.76, 2.82, 3.31], "H17–Sc(s)": [2.01, 2.03], "H18–Sc(s)": [2.02]}, "own_bonds_Å": {"C1–N5": 1.46, "N5–C6": 1.3, "C6–C7": 1.51, "C6–N11": 1.4, "N11–C12": 1.48, "N11–Si16": 1.97, "Si16–H18": 1.63}, "bader_charge_e": -1.3, "bader_charges_e": {"C1": 0.31, "N5": -1.19, "C6": 0.99, "C7": 0.01, "N11": -1.34, "C12": 0.27, "Si16": 0.77}, "work_function_eV": {"clean": 2.93, "with_it": 2.5}, "d_band_centre_of_the_bonded_atoms_when_clean_eV": 1.38, "largest_move_of_a_slab_atom_Å": 0.28, "wavenumbers_cm-1": "23 53 70 82 108 144 161 189 199 214 245 268 278 329 354 384 430 502 530 550 601 792 827 941 996 1011 1065 1086 1099 1110 1138 1196 1200 1280 1349 1382 1403 1406 1425 1431 1449 1452 1457 1480 1573 2876 2882 2917 2940 2946 2989 3006 3015 3075", "structure_Å": "C1 0.00 0.00 3.02; H2 -0.55 -0.14 3.96; H3 0.93 0.56 3.23; H4 -0.62 0.63 2.36; N5 0.26 -1.27 2.34; C6 0.94 -2.19 2.95; C7 1.55 -1.97 4.31; H8 1.12 -1.11 4.81; H9 1.42 -2.85 4.96; H10 2.63 -1.79 4.21; N11 1.13 -3.44 2.34; C12 2.05 -4.36 3.04; H13 2.36 -5.17 2.35; H14 1.59 -4.86 3.91; H15 2.95 -3.83 3.37; Si16 -0.50 -4.34 1.69; H17 -1.56 -2.60 1.28; H18 0.37 -5.71 1.81; Sc(s) -0.48 -1.28 0.17; Sc(s) 2.39 -3.82 0.15; Si(s) -0.17 -3.88 -0.69; Sc(s) -2.74 -3.79 0.19; Sc(s) -0.01 -6.55 0.01"}}, "notes": ["Another path has a saddle in rev-vdW-DF2, at +0.12 eV from this top."], "run_times": ["a search for a fragment's poses with the learned potential PET-MAD (82 atoms): 496 s on 16 vCPUs (Intel Xeon).", "a search for a step's saddles with the learned potential PET-MAD, 2 runs (82 atoms): 1,791 to 1,910 s each on 16 vCPUs (Intel Xeon).", "rev-vdW-DF2 search for a saddle and its ends in our DFT code, with the learned potential PET-MAD choosing the steps, 4 runs (82 atoms): 838 to 2,885 s each on 16 vCPUs (AMD EPYC, Intel Xeon).", "rev-vdW-DF2 relaxation of a slab in our DFT code (64 atoms): 66 s on 16 vCPUs (Intel Xeon).", "rev-vdW-DF2 single point on a slab in our DFT code, with a search for lower electronic states, 3 runs (64 to 82 atoms): 26 to 420 s each on 16 vCPUs (AMD EPYC, Intel Xeon).", "r²SCAN+rVV10 single point on a slab in our DFT code, with a search for lower electronic states, 2 runs (64 to 82 atoms): 99 to 118 s each on 16 vCPUs (AMD EPYC).", "optB88-vdW single point on a slab in our DFT code, with a search for lower electronic states, 2 runs (64 to 82 atoms): 34 to 82 s each on 16 vCPUs (AMD EPYC, Intel Xeon).", "RPBE single point on a slab in our DFT code, with a search for lower electronic states, 2 runs (64 to 82 atoms): 40 to 48 s each on 16 vCPUs (AMD EPYC, Intel Xeon).", "searches for saddles and their ends with a learned potential, and not DFT (82 atoms): 36 s on one shared H100.", "rev-vdW-DF2 force constants of an adsorbate by finite differences in our DFT code, 3 runs (82 atoms): 429 to 692 s each on 16 vCPUs (AMD EPYC, Intel Xeon)."]}